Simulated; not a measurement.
{"formula": "CsLiSO4", "space_group": "P2_1/c", "property": "electric field gradients and quadrupole couplings", "method": {"name": "r²SCAN", "program": "dft", "known_error": "In our tests on 74 crystals, 83 quadrupole couplings of various elements lay typically 10% from the measured ones, and within 25% four times in five, though small ones can be far off."}, "notes": ["The gradients are for atoms at rest. Vzz is the tensor's principal value of largest size. A coupling is the size of eQVzz/h, for the isotope's tabulated quadrupole moment Q (Stone, IAEA, INDC(NDS)-0833, 2021). A site's number counts its element's sites in the structure's order.", "The remaining notes are on the crystal's structure and ground state.", "The gap in r²SCAN is typically 20 to 30% too narrow, by our tests."], "caution": "Some of these results are doubtful; see the notes after them.", "structure": {"cell": {"a": 5.44, "b": 8.904, "c": 10.833, "beta": 119.86}, "sites": [["Cs", "4e", 0.0358, -0.0012, 0.2801], ["Li", "4e", 0.3381, 0.6781, 0.5846], ["S", "4e", 0.3271, 0.2013, 0.0815], ["O", "4e", 0.0362, 0.2532, 0.9788], ["O", "4e", 0.3359, 0.0358, 0.0862], ["O", "4e", 0.4087, 0.2392, 0.7243], ["O", "4e", 0.4742, 0.7415, 0.964]], "relaxed_in": "r²SCAN", "starting_structure": "a calculated one from the Materials Project"}, "values": {"sites": {"Cs": {"Vzz_1e21_V_per_m2": 1.27, "asymmetry": 0.81, "isotope": "133Cs", "quadrupole_coupling_size_MHz": 0.105, "highest_NQR_line_MHz": 0.021}, "Li": {"Vzz_1e21_V_per_m2": 0.041, "asymmetry": 0.8, "Vzz_axis": "towards a neighbouring O", "isotope": "7Li", "quadrupole_coupling_size_MHz": 0.04, "highest_NQR_line_MHz": 0.022}, "S": {"Vzz_1e21_V_per_m2": 0.186, "asymmetry": 0.48, "isotope": "33S", "quadrupole_coupling_size_MHz": 0.313, "highest_NQR_line_MHz": 0.162}, "O1": {"Vzz_1e21_V_per_m2": 13.5, "asymmetry": 0.01, "isotope": "17O", "quadrupole_coupling_size_MHz": 8.33, "highest_NQR_line_MHz": 2.5}, "O2": {"Vzz_1e21_V_per_m2": 13.4, "asymmetry": 0.01, "isotope": "17O", "quadrupole_coupling_size_MHz": 8.29, "highest_NQR_line_MHz": 2.49}, "O3": {"Vzz_1e21_V_per_m2": 13.4, "asymmetry": 0.04, "isotope": "17O", "quadrupole_coupling_size_MHz": 8.31, "highest_NQR_line_MHz": 2.49}, "O4": {"Vzz_1e21_V_per_m2": 13.4, "asymmetry": 0.01, "isotope": "17O", "quadrupole_coupling_size_MHz": 8.3, "highest_NQR_line_MHz": 2.49}}}, "ground_state": {"method": "r²SCAN", "program": "dft", "energy_above_hull_meV_per_atom": 0, "magnetic_order": "none"}, "notes_on_the_results": {"notes": ["Where the asymmetry is near 1, Vzz's sign and axis say little."]}, "run_times": {"this_property": ["r²SCAN single point with electric field gradients (28 atoms, 90 k-points): 7 s on 16 vCPUs (AMD EPYC)."]}}